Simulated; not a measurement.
{"formula": "NaB15", "space_group": "I2_12_12_1", "property": "band gap under pressure", "method": {"name": "r²SCAN, from cells of slightly less and more volume with the shape and atoms relaxed, at 0 K", "program": "dft", "known_error": "In our tests of r²SCAN on nine mostly stiff crystals without moments, the gap's dE/d ln V was on average 1.0 eV from the measured one and its dE/dP 7 meV per GPa, though a soft crystal's error per GPa can be many times that."}, "notes": ["The remaining notes are on the crystal's structure and ground state.", "The gap in r²SCAN is typically 20 to 30% too narrow, by our tests."], "caution": "Some of these results are doubtful; see the notes after them.", "values": {"gap_slope_with_pressure_meV_per_GPa": -0.4, "gap_slope_with_log_volume_eV": 0.08, "least_direct_gap_slope_with_log_volume_eV": -0.62, "hydrostatic_bulk_modulus_GPa": 201}, "structure": {"cell": {"a": 5.691, "b": 8.214, "c": 10.393}, "sites": [["Na", "4b", 0.25, 0.1491, 0], ["B", "4c", 0, 0.25, 0.3649], ["B", "8d", 0.004, 0.4611, 0.3325], ["B", "8d", 0.022, 0.047, 0.6709], ["B", "8d", 0.081, 0.3391, 0.8108], ["B", "8d", 0.0947, 0.3375, 0.191], ["B", "8d", 0.2319, 0.3368, 0.6601], ["B", "8d", 0.2384, 0.4684, 0.9172], ["B", "8d", 0.2413, 0.1368, 0.4133]], "relaxed_in": "r²SCAN", "starting_structure": "a calculated one from the Open Quantum Materials Database"}, "ground_state": {"method": "r²SCAN", "program": "dft", "energy_above_hull_meV_per_atom": 0, "band_gap_eV": 1.59, "magnetic_order": "none"}, "notes_on_the_results": {"notes": ["With 2% less and more volume (steps of 0.02 in ln V), and the shape and atoms relaxed, the pressure changes by +4.17 and −3.88 GPa, which is a bulk modulus of 201 GPa. Each 1% of volume changes a by 0.34%, b by 0.29% and c by 0.37%.", "The r²SCAN gap changes by −3 meV when squeezed and by +1 meV when stretched, so dE/d ln V is 0.08 eV and dE/dP is −0.4 meV per GPa. The two sides differ, so that slope is rough.", "The least direct gap changes by +12 meV when squeezed and by −13 meV when stretched, so its dE/d ln V is −0.62 eV and its dE/dP is 3.1 meV per GPa.", "A slope of under 1 eV in the volume is within the method's error, so even its sign is unsure."]}, "run_times": {"this_property": ["r²SCAN relaxation in a fixed cell, 6 runs (32 atoms, 192 k-points): from 20 s (1 step) to 65 s (6 steps) on 16 vCPUs (Intel Xeon), summing to 3.6 min.", "r²SCAN single point with band energies, 3 runs (32 atoms, 45 k-points, bands at 50 k-points): 11 to 15 s each on 16 vCPUs (Intel Xeon), summing to 38 s.", "Together these used 69 vCPU-minutes."]}}